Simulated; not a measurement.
{"formula": "AgUBr5", "space_group": "C2/c", "property": "electric field gradients and quadrupole couplings", "method": {"name": "r²SCAN+rVV10", "program": "dft", "known_error": "In our tests on 74 crystals, none a known magnet or with a U, 83 quadrupole couplings lay typically 10% from the measured ones, but small ones can be far off, and in four salts with nearly degenerate d orbitals Fe's Mössbauer splittings were mostly 1.6 to 3 times too large."}, "notes": ["The gradients are for atoms at rest. Vzz is the tensor's principal value of largest size. A coupling is the size of eQVzz/h, for the isotope's tabulated quadrupole moment Q (Stone, IAEA, INDC(NDS)-0833, 2021). A site's number counts its element's sites in the structure's order.", "Spin–orbit coupling is left out, which can move the gradients at and beside U. In our tests it moved some heavy elements' by next to nothing, and Bi's in Bi₂Se₃ by over half.", "The gradients are those of the magnetic state, whose order, uneven filling of the orbitals or slight distortion can give a site a gradient or an asymmetry that the structure's symmetry forbids. Where it makes a site's atoms differ, the largest is given. An NQR line leaves out the hyperfine field of that order, which would split it.", "The remaining notes are on the crystal's structure and ground state.", "A partly filled 5f shell has several states in r²SCAN, and a calculation can end in one that is up to 0.1 eV per atom above the lowest, with another gap and another ranking of the magnetic orders.", "The ground state's moments on uranium are the spins alone, without the orbital moments that spin–orbit coupling brings. The real moments on uranium, and their order, may be quite different, or they may vanish.", "r²SCAN puts the filled 5f levels of uranium too high and the empty ones too low, so the real gap may be much wider than r²SCAN's, as it was by 1.5 to 2 eV in our tests of three dioxides.", "With spin–orbit coupling a gap in r²SCAN+rVV10 is usually too narrow, so it needn't be nearer the real one than the gap without.", "r²SCAN+rVV10 can choose the wrong magnetic order, or give one to a crystal that really has none."], "caution": "Some of these results are doubtful; see the notes after them.", "values": {"sites": {"Ag": {"Vzz_1e21_V_per_m2": -12.8, "asymmetry": 0.05}, "U": {"Vzz_1e21_V_per_m2": null}, "Br1": {"Vzz_1e21_V_per_m2": -15.3, "asymmetry": 0.38, "Vzz_axis": "at 89° to its shortest bond (to U)", "isotope": "79Br", "quadrupole_coupling_size_MHz": 114, "highest_NQR_line_MHz": 58.4}, "Br2": {"Vzz_1e21_V_per_m2": -15.8, "asymmetry": 0.95, "Vzz_axis": "at 86° to its shortest bond (to Ag)", "isotope": "79Br", "quadrupole_coupling_size_MHz": 118, "highest_NQR_line_MHz": 67.5}, "Br3": {"Vzz_1e21_V_per_m2": 6.39, "asymmetry": 0.91, "Vzz_axis": "at 15° to its shortest bond (to U)", "isotope": "79Br", "quadrupole_coupling_size_MHz": 47.7, "highest_NQR_line_MHz": 27.0}}}, "structure": {"cell": {"a": 13.28, "b": 6.806, "c": 10.587, "beta": 109.48}, "sites": [["Ag", "4e", 0, 0.3839, 0.25], ["U", "4a", 0, 0, 0], ["Br", "4e", 0, 0.8145, 0.25], ["Br", "8f", 0.12, 0.3311, 0.4912], ["Br", "8f", 0.1828, 0.1789, 0.1477]], "relaxed_in": "r²SCAN+rVV10", "starting_structure": "a calculated one from the Alexandria database"}, "ground_state": {"method": "r²SCAN+rVV10", "program": "dft", "energy_above_hull_meV_per_atom": 52, "magnetic_order": "ferromagnetic", "kind_of_order_is_decided_in_this_method": false}, "notes_on_the_results": {"notes": ["In 10²¹ V/m², Vzz comes out as +22.1 (asymmetry 0.48) at U. That isn't given as a value, since the f shell may be partly filled, and this calculation can't be relied on for which of its orbitals are filled.", "By Löwdin's projections, Br1's p orbital along the axis of Vzz holds 1.86 electrons, and the two across it 1.73 each on average; Br2's p orbital along the axis of Vzz holds 1.85 electrons, and the two across it 1.72 each on average; Br3's p orbital along the axis of Vzz holds 1.69 electrons, and the two across it 1.79 each on average. These counts move charge from anions to cations, so they compare only between sites with like neighbours, and to about 0.03 electron. In our tests an imbalance of under 0.2 electron followed the gradient poorly.", "Where the asymmetry is near 1, Vzz's sign and axis say little.", "The remaining notes are on the crystal's structure and ground state.", "The crystal's relaxation moved far from the starting structure.", "The magnetic order is undecided, since the lowest states are too close to rank with confidence."]}, "run_times": {"this_property": ["r²SCAN+rVV10 single point with electric field gradients (14 atoms, 96 k-points, spin-polarised): 3.0 min on 16 vCPUs (Intel Xeon).", "r²SCAN+rVV10 single point (14 atoms, 96 k-points, spin-polarised): 88 s on 16 vCPUs (Intel Xeon).", "Together these used 71 vCPU-minutes."]}}